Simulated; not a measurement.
{"formula": "PdGa2Br8", "space_group": "C2/m", "property": "electric field gradients and quadrupole couplings", "method": {"name": "r²SCAN+rVV10", "program": "dft", "known_error": "In our tests on 74 crystals, 83 quadrupole couplings of various elements lay typically 10% from the measured ones, and within 25% four times in five, though small ones can be far off."}, "notes": ["The gradients are for atoms at rest. Vzz is the tensor's principal value of largest size. A coupling is the size of eQVzz/h, for the isotope's tabulated quadrupole moment Q (Stone, IAEA, INDC(NDS)-0833, 2021). A site's number counts its element's sites in the structure's order."], "caution": "Some of these results are doubtful; see the notes after them.", "structure": {"cell": {"a": 12.584, "b": 7.721, "c": 7.033, "beta": 94.17}, "sites": [["Pd", "2a", 0, 0, 0], ["Ga", "4i", 0.2117, 0, 0.3354], ["Br", "4i", 0.1604, 0, 0.6419], ["Br", "4i", 0.3904, 0, 0.3084], ["Br", "8j", 0.1183, 0.2232, 0.1482]], "relaxed_in": "r²SCAN+rVV10", "starting_structure": "a measured one from the Crystallography Open Database"}, "values": {"sites": {"Pd": {"Vzz_1e21_V_per_m2": null}, "Ga": {"Vzz_1e21_V_per_m2": 7.3, "asymmetry": 0.81, "isotope": "69Ga", "quadrupole_coupling_size_MHz": 30.2, "highest_NQR_line_MHz": 16.7}, "Br1": {"Vzz_1e21_V_per_m2": 43.1, "asymmetry": 0.0, "Vzz_axis": "towards a neighbouring Ga", "isotope": "79Br", "quadrupole_coupling_size_MHz": 322, "highest_NQR_line_MHz": 161}, "Br2": {"Vzz_1e21_V_per_m2": 45.5, "asymmetry": 0.0, "Vzz_axis": "towards a neighbouring Ga", "isotope": "79Br", "quadrupole_coupling_size_MHz": 340, "highest_NQR_line_MHz": 170}, "Br3": {"Vzz_1e21_V_per_m2": -38.9, "asymmetry": 0.27, "Vzz_axis": "at 90° to its shortest bond (to Ga)", "isotope": "79Br", "quadrupole_coupling_size_MHz": 291, "highest_NQR_line_MHz": 147}}}, "ground_state": {"method": "r²SCAN+rVV10", "program": "dft", "energy_above_hull_meV_per_atom": 1, "magnetic_order": "none"}, "notes_on_the_results": {"notes": ["In 10²¹ V/m², Vzz comes out as −24.4 (asymmetry 0.02) at Pd. That isn't given as a value, since it's what is left of large parts that cancel, on which our codes have disagreed.", "By Löwdin's projections, Br1's p orbital along the axis of Vzz holds 1.53 electrons, and the two across it 1.90 each on average; Br2's p orbital along the axis of Vzz holds 1.51 electrons, and the two across it 1.90 each on average; Br3's p orbital along the axis of Vzz holds 1.94 electrons, and the two across it 1.62 each on average. These counts move charge from anions to cations, so they compare only between sites with like neighbours, and to about 0.03 electron. In our tests such counts followed large changes of a gradient, but not always those of about 10%.", "Where the asymmetry is near 1, Vzz's sign and axis say little.", "The remaining notes are on the crystal's structure and ground state.", "Its volume ends 7% smaller than in the measured structure from which it began. The calculation leaves out thermal and zero-point expansion.", "In our tests on crystals of molecules, so narrow a gap in r²SCAN+rVV10 was typically 25 to 40% narrower than HSE06's."]}, "run_times": {"this_property": ["r²SCAN+rVV10 single point with electric field gradients (11 atoms, 135 k-points): 9 s on 16 vCPUs (AMD EPYC).", "r²SCAN+rVV10 single point (11 atoms, 135 k-points): 11 s on 16 vCPUs (AMD EPYC).", "Together these used 5.3 vCPU-minutes."]}}